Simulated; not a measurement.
{"formula": "CsAgFeCl6", "space_group": "C2", "property": "relaxed structure and formation energy", "method": {"name": "r²SCAN+U+rVV10 (U = 2.5 eV on Fe)", "program": "dft", "known_error": "On oxides and halides with a U in our tests, it missed measured formation enthalpies by 0.03 eV per atom and volumes by 2% on average. Its competing phases and elements may have used any of our builds. Put on one zero, their energies agreed within 0.13 meV per atom in nine of ten, but about one magnetic run in fifty ended in another state."}, "notes": ["A learned potential took the relaxation's first steps, and DFT finished it. No distortion of lower symmetry was looked for, except any that an order of spins or orbitals brings, so the crystal may be unstable against one.", "The hull is built from a list of measured and predicted phases of these elements, in the same method. Most of those were relaxed by a learned potential and then loosely by DFT, which in a few left the potential's cell as it was.", "The energies of the metals with a U, and of O₂, F₂ and Cl₂, each have a shift that is fitted to measured formation enthalpies.", "A label such as Cl1 counts that element's sites, in the structure's order.", "The formation energy is relative to bcc Cs, fcc Ag, Fe's fitted energy and Cl₂'s fitted energy.", "Our list of phases has no other structure of this formula, so none was compared.", "Its gap is called direct or indirect in the zone of the magnetic cell, which is twice as large as the crystal's primitive cell and folds its bands.", "r²SCAN+U+rVV10 can choose the wrong magnetic order, or give one to a crystal that really has none."], "caution": "Some of these results are doubtful; see the notes after them.", "structure": {"cell": {"a": 6.796, "b": 10.778, "c": 7.639, "beta": 93.61}, "sites": [["Cs", "2a", 0, 0, 0], ["Ag", "2b", 0, 0.3072, 0.5], ["Fe", "2b", 0, 0.6513, 0.5], ["Cl", "4c", 0.121, 0.4788, 0.6887], ["Cl", "4c", 0.1518, 0.7848, 0.7018], ["Cl", "4c", 0.2012, 0.1473, 0.661]], "relaxed_in": "r²SCAN+U+rVV10 (U = 2.5 eV on Fe)", "before_relaxation": {"source": "a calculated one from the Alexandria database", "space_group": "C2", "cell": {"a": 7.115, "b": 11.074, "c": 7.583, "beta": 94.63}, "sites": [["Cs", "2a", 0, 0, 0], ["Ag", "2b", 0, 0.3041, 0.5], ["Fe", "2b", 0, 0.6518, 0.5], ["Cl", "4c", 0.111, 0.4778, 0.6894], ["Cl", "4c", 0.1472, 0.7747, 0.7089], ["Cl", "4c", 0.2077, 0.1502, 0.6572]]}}, "values": {"formation_energy_eV_per_atom": -1.137, "energy_above_hull_meV_per_atom": 79, "band_gap_eV": 0.62, "gap_is_direct": false, "least_direct_gap_eV": 0.69, "density_g_per_cm3": 3.03, "volume_Å3_per_atom": 31.02, "magnetic_order": "antiferromagnetic", "kind_of_order_is_decided_in_this_method": false, "net_moment_μB_per_formula_unit": 0.0, "dimensions_of_bonding": 3, "is_polar": true, "nearest_neighbours_Å": {"Fe–Cl": 2.3, "Ag–Cl": 2.45, "Cs–Cl": 3.4}, "neighbours": {"Cs": "6 Cl (4 at 3.40 and 2 at 3.45 Å)", "Ag": "6 Cl (2 at 2.45, 2 at 2.48 and 2 at 2.91 Å) [AgCl₆ octahedron, uneven bonds, angles 76 to 97°]", "Fe": "6 Cl (2 at 2.30, 2 at 2.44 and 2 at 2.46 Å) [FeCl₆ octahedron, angles 82 to 103°]", "Cl1": "1 Ag at 2.45 Å, 1 Fe at 2.46 Å (Ag–Cl–Fe 98°) and 1 Cs at 3.40 Å", "Cl2": "1 Fe at 2.30 Å, 1 Ag at 2.91 Å (Fe–Cl–Ag 92°) and 1 Cs at 3.45 Å", "Cl3": "1 Fe at 2.44 Å, 1 Ag at 2.48 Å (Fe–Cl–Ag 101°) and 1 Cs at 3.40 Å"}, "shortest_distances_of_other_pairs_Å": {"Ag–Fe": 3.71}, "lowest_mixture_of_other_formulas": [{"formula": "CsAgCl3", "space_group": "I4/mmm", "share_of_atoms": 0.556, "formation_energy_eV_per_atom": -1.346, "structure_is_from": "the Materials Project"}, {"formula": "FeCl3", "space_group": "R-3", "share_of_atoms": 0.444, "formation_energy_eV_per_atom": -1.054, "structure_is_from": "the Materials Project"}], "energy_above_that_mixture_meV_per_atom": 79}, "notes_on_the_results": {"notes": ["Through its 6 Cl, Ag shares edges with 3 Fe. Through its 6 Cl, Fe shares edges with 3 Ag. That count leaves out Cs.", "The magnetic order is undecided, since the lowest states are too close to rank with confidence.", "The gap depends on the order: in r²SCAN+U+rVV10 and on the same k-points, another state, with a net moment of 6.0 μB per formula unit, has a gap that is 0.09 eV narrower.", "In its magnetic order, a distortion strains the crystal by up to 0.3% and shifts atoms by up to 0.02 Å, which is averaged out in the structure that is given. Before that averaging, Ag has 6 Cl (4 at 2.45 to 2.49 and 2 at 2.89 to 2.94 Å); Fe has 6 Cl at 2.30 to 2.47 Å.", "Occupations of the d shells' natural orbitals, out of 1 for each spin, with U = 2.5 eV on Fe: Fe, majority 1.00 × 5 and minority 0.32, 0.31, 0.11, 0.08 × 2.", "The crystal has moments on Ag, which has no U, and in our tests on such compounds the gap in r²SCAN+U+rVV10 was typically a third of HSE06's."]}, "run_times": {"relaxation_and_ground_state": ["The learned potential PET-OMat, first guess at the structure, which DFT may not use (9 atoms): 9 s on 4 vCPUs (AMD EPYC).", "r²SCAN+U+rVV10 single point, 8 runs (9 atoms): from 13 s (48 k-points, light settings) to 36 s (45 k-points, spin-polarised) on 4 vCPUs (Intel Xeon), summing to 3.2 min.", "r²SCAN+U+rVV10 single point, 18 runs (spin-polarised): from 9 s (18 atoms, 24 k-points, light settings) to 71 s (18 atoms, 96 k-points) on 16 vCPUs (Intel Xeon), summing to 7.0 min.", "r²SCAN+U+rVV10 relaxation, 2 runs (spin-polarised): 23 s (9 atoms, 63 k-points, 7 steps) and 48 s (18 atoms, 36 k-points, 6 steps) on 16 vCPUs (Intel Xeon).", "r²SCAN+U+rVV10 single point with band energies, 2 runs (18 atoms, 96 k-points, spin-polarised): 3.3 min (bands at 157 k-points) and 3.6 min (bands at 88 k-points) on 16 vCPUs (Intel Xeon).", "Together these used 4.3 vCPU-hours."]}}